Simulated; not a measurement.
{"formula": "K2Tl2PbCl6", "space_group": "C2/m", "property": "band gap", "method": {"name": "HSE06, without phonons or spin–orbit coupling, but for the values that name the coupling", "program": "dft", "known_error": "In our tests on ten halides of Tl or Pb, HSE06 without spin–orbit coupling missed the measured gap by 0.3 eV on average, either way."}, "notes": ["HSE06's band edges were sought on its k-mesh, at points where the ground state's bands lie at or near their edges, and where its own levels pointed to a narrower gap. So a place that symmetry doesn't fix is usually taken from those bands, and is only rough.", "The change that spin–orbit coupling makes to the gap is from HSE06 made self-consistent with it.", "In our tests on five halides of Tl or Pb, HSE06's gap with the coupling was 0.4 to 1.0 eV narrower than the measured one.", "Coordinates of k are in the reciprocal axes of the conventional cell."], "structure": {"cell": {"a": 7.799, "b": 12.972, "c": 7.6, "beta": 109.22}, "sites": [["K", "4g", 0, 0.3407, 0], ["Tl", "4h", 0, 0.178, 0.5], ["Pb", "2a", 0, 0, 0], ["Cl", "4i", 0.2238, 0, 0.7616], ["Cl", "8j", 0.2289, 0.1607, 0.2225]], "relaxed_in": "r²SCAN+rVV10", "starting_structure": "a calculated one from the Alexandria database"}, "values": {"band_gap_eV": 4.13, "gap_type": "indirect", "valence_top_at": "near k = (0.25, 0.08, −0.28)", "conduction_bottom_at": "zone-boundary point k = (0, 1, 0)", "least_direct_gap_eV": 4.24, "least_direct_gap_at": "zone-boundary point k = (0, 1, 0)", "band_gap_with_spin_orbit_eV": 3.63, "least_direct_gap_with_spin_orbit_eV": 3.74}, "ground_state": {"method": "r²SCAN+rVV10", "program": "dft", "energy_above_hull_meV_per_atom": 49, "band_gap_eV": 3.6, "band_gap_with_spin_orbit_eV": 3.09, "magnetic_order": "none"}, "run_times": {"this_property": ["HSE06 single point with band energies, 2 runs (11 atoms): 16 s (20 k-points, bands at 4 k-points) and 24 s (18 k-points, bands at 3 k-points) on 16 vCPUs (Intel Xeon).", "HSE06+SOC single point with band energies (11 atoms, 18 k-points, bands at 3 k-points): 2.1 min on 16 vCPUs (Intel Xeon).", "Together these used 44 vCPU-minutes."]}}